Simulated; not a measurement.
{"formula": "ScGa3Al2", "space_group": "Cmmm", "property": "plasma frequency and Fermi velocity", "method": {"name": "r²SCAN", "program": "The DFT code and BoltzTraP2 26.3.1", "known_error": "In our tests on 28 metals, its plasma frequencies missed the measured ones by 13% in the median and were mostly too high, most of all in the magnets Fe and FeSn, at 1.7 and 2.6 times the measured."}, "notes": ["BoltzTraP2 interpolated the bands from 2299 irreducible k-points. The sums over the Fermi surface are at 300 K, without spin–orbit coupling. The plasma frequency is Drude's, unscreened. All electrons are taken to have one mean free path λ, which isn't calculated. Correlations that make electrons heavier are left out."], "values": {"plasma_frequency_eV": 5.51, "rms_fermi_velocity_1e5_m_per_s": 8.15, "resistivity_times_mean_free_path_1e-16_ohm_m2": 14.3, "lowest_plasma_frequency_eV": 5.06, "highest_plasma_frequency_eV": 6.04, "resistivity_times_mean_free_path_along_best_axis_1e-16_ohm_m2": 12.7, "resistivity_times_mean_free_path_along_worst_axis_1e-16_ohm_m2": 16.0}, "structure": {"cell": {"a": 4.171, "b": 12.067, "c": 4.007}, "sites": [["Sc", "2a", 0, 0, 0], ["Ga", "2c", 0.5, 0, 0.5], ["Ga", "4j", 0, 0.1701, 0.5], ["Al", "4i", 0, 0.3265, 0]], "relaxed_in": "r²SCAN", "starting_structure": "a calculated one from the Alexandria database"}, "ground_state": {"method": "r²SCAN", "program": "dft", "energy_above_hull_meV_per_atom": 80, "magnetic_order": "none"}, "notes_on_the_results": {"notes": ["The plasma frequency is 6.04 eV along a, 5.39 along b and 5.06 along c, with a root mean square of 5.51. On their own k-mesh, these sums have 0.29 states per eV and atom at the Fermi level.", "The resistivity times λ is 12.7 × 10⁻¹⁶ Ω m² along a, 14.6 along b and 16.0 along c, with a harmonic mean of 14.3."]}, "run_times": {"this_property": ["r²SCAN single point with band energies (6 atoms, 480 k-points, bands at 136 k-points): 13 s on 4 vCPUs (AMD EPYC).", "r²SCAN single point with band energies, 6 runs (6 atoms, 480 k-points): from 6 s (bands at 342 k-points) to 12 s (bands at 2,299 k-points) on 16 vCPUs (AMD EPYC), summing to 46 s.", "BoltzTraP2, band interpolation and Boltzmann transport, 4 runs (6 atoms, 5 bands): from 13 s (136 irreducible k-points) to 32 s (2,299 irreducible k-points) on 4 vCPUs (Intel Xeon), summing to 71 s.", "Together these used 18 vCPU-minutes."]}}